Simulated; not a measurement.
{"formula": "RbF", "space_group": "Fm-3m", "property": "the optical frequencies, with the atoms that move in each", "method": {"name": "lattice dynamics at Γ, starting from the crystal as relaxed in rVV10", "program": "VASP 6.6.1", "run_in": "rVV10", "as_run": ["VASP calculated the vibrations at Γ from displacements in rVV10, for the relaxed crystal."], "in_general": "The harmonic frequencies at the zone centre of the primitive cell are calculated in the ground state's own method and magnetic order, for a metal or an insulator. They leave out the longitudinal shift, anharmonicity and the rest of the zone, so they can't show that a crystal is stable. Against 15 or more crystals' measurements, r²SCAN's and HSE06's highest frequency was typically 2 or 3% off, more if soft. Our DFT code gives the force constants, or VASP the forces on displaced atoms, from which our own scripts take them. The scripts impose the crystal's symmetry and the acoustic sum rule, and find the modes."}, "notes": ["VASP calculated the vibrations at Γ from displacements in rVV10, for the relaxed crystal."], "values": {"lowest_optical_vibration_at_Γ_in_cm⁻¹": 165, "highest_vibration_at_Γ_without_the_longitudinal_shift_in_cm⁻¹": 165}, "structure": {"cell": {"a": 5.632}, "sites": [["Rb", "4a", 0, 0, 0], ["F", "4b", 0.5, 0.5, 0.5]], "relaxed_in": "rVV10", "starting_structure": "a measured one from the Crystallography Open Database"}, "notes_on_the_results": {"notes": ["Optical vibrations at Γ in cm⁻¹: 165 (×3). Its kinetic energy is 82% F and 18% Rb. In a polar crystal these are the transverse frequencies.", "Each element's frequency in cm⁻¹, if one of its atoms moved in every primitive cell, all in step, with the other atoms held, as a root mean square over sites and directions: Rb 70 and F 149. That leaves out the forces between an atom and its own copies, the nearest 4.0 Å away, so an atom that moved alone could be far faster. The root mean square of all the frequencies at Γ, with the three acoustic ones as zero, is 117 cm⁻¹."]}, "run_times": {"this_calculation": ["VASP, rVV10 forces in one displaced cell for Γ phonons, 2 runs (2 atoms, 6×6×6 k-mesh): 16 to 17 s each on 16 vCPUs (AMD EPYC)."]}}